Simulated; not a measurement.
{"step": "Mo(N(CH3)2)4(NH2)* → Mo(N(CH3)2)4(NH)* + H*", "face": "β-Mo₂N(001)", "about": "Part of a network of reactions for the thermal atomic layer deposition of Mo2N on itself. The slab was cut from the crystal at rev-vdW-DF2's lattice (a = 4.244, c = 7.987 Å), and is 10.3 Å thick, with its lowest 67% of atoms held and Mo and N outermost. In rev-vdW-DF2 it had the lowest surface energy of 12 endings with the film's own formula, of 8 low-index faces that aren't polar, each in its smallest cell. In rev-vdW-DF2's tests of this slab with Cl, CO and an adatom, a finer k-mesh than the energies' moved an energy of adsorption by up to 0.03 eV (1.3%), a wider cell (where the site was the same) by 0.01 eV (0.4%), and more held layers by 0.01 eV (0.6%), where the percentages are of those energies' mean size. In rev-vdW-DF2 3.5% of the bulk crystal's phonon modes are imaginary, down to 125i cm⁻¹, so it may distort, though this slab didn't. By that functional's static energies this ending would take up more N wherever the film is stable, so a lone fragment here binds to a face that would probably be partly covered. Vibrations are taken on a rigid slab, so by the reduced mass the stretch of a bond to one of its N, other than H's, can be a quarter or more too low. The film is taken to be this form of the crystal, though it may grow in another, or be amorphous.", "method": "Plane-wave PAW DFT in our DFT code. rev-vdW-DF2 made the structures and vibrations, from starts that learned potentials proposed, and r²SCAN+rVV10, optB88-vdW and RPBE are single points on those structures. optB88-vdW is close kin to rev-vdW-DF2, so their agreement shows little, and RPBE has no dispersion, so it binds large fragments too weakly. A star marks what is adsorbed. Each fragment is alone in its cell on a clean face, where a film that grows is crowded and rough. Energies are electronic, with no zero-point energy unless they say so. The slab is Mo108N54, with its lowest 108 atoms held, in a cell of 1.62 nm² by 30 Å, with a dipole correction. Its k-mesh is 2×2 shifted for structures and 2×2 shifted for energies, which are extrapolated from a Gaussian smearing of 0.2 eV. Each energy had a search for lower electronic states. rev-vdW-DF2's also tested for a magnet, and the other methods have spin only where it found one. Wavenumbers are with the slab held still, so by the reduced mass the stretch of a bond to one of its atoms is too low, by up to about half where that atom is much the lighter. Reactants and products are each at their lowest found, and apart, from runs that aren't among those timed here. Atoms count as bonded within 1.22 times the sum of their covalent radii plus 0.1 Å, and hollows of different stacking aren't told apart.", "search": "The learned potential PET-MAD began 18 scans and 40 guesses with the bonds half made, and refined the lowest, which it also tried at 24 other places. Another learned potential climbed from 32 copies of the lowest tops. DFT tried 3 of the lowest paths, and a lower one may exist. Moves between sites and conformers are taken to be faster than the step. One calculator jumped between all these structures, which is the likely cause of any warning on its trajectory's energy.", "known_errors": ["Against 15 barriers of small molecules on Ru, Rh, Ir and NiAl, derived from measurements (three are those of functionals that match molecular beams, one of them RPBE), the mean absolute error was 0.41 eV (46% of the mean size) in rev-vdW-DF2, 0.50 (55%) in r²SCAN+rVV10, 0.35 (39%) in optB88-vdW and 0.16 (18%) in RPBE. On average rev-vdW-DF2 put the 7 from the gas 0.56 eV (77%) too low, the 5 splittings on the surface 0.29 eV (31%) too low and the 3 recombinations 0.28 eV (22%) too high. In rev-vdW-DF2, 29 differences between them of over 0.2 eV (0.87 on average) were 58% off, and 86% had the right sign. So rev-vdW-DF2 missed our pass mark (0.2 eV and 25%, with differences under 50% off and 85% right in sign). RPBE met it. Trends between faces are barely tested. No measured case had a halogen, a precursor or a large ligand, or was on Mo or a silicide.", "In all 26 whole reactions that were checked against tabulated enthalpies (of metal halides, carbonyls and RuO₄), all four methods put the way from the gaseous precursor to the film too far uphill, by a mean 1.6 to 1.9 eV a molecule (47% to 57% of the mean size). Their spread doesn't show this error, and how it's shared among the steps is unknown.", "A random 162 steps were searched again on PET-MAD alone, about three times as hard and from another seed. In rev-vdW-DF2 its top was over 0.1 eV lower (about 14% of a typical barrier) in 24, and that much higher in 11. Only 10 of the lower ones were converged saddles that lead to the products, and those were at most 0.5 eV lower.", "As a test of the program alone, VASP made r²SCAN+rVV10 single points on the same structures for 1099 steps of smaller fragments without spin. Its barriers differed from our DFT code's by a mean 0.004 eV (0.6% of their mean size), and by at most 0.03."], "outcome": "The top is a saddle that was converged on DFT's forces, with a negative curvature along its mode. DFT relaxations from its two sides gave the structures before and after it. Those could stop at 0.05 eV/Å, so either may be a shelf and no true minimum.", "top_above_the_reactants_eV": {"rev-vdW-DF2": 1.12, "r²SCAN+rVV10": 1.56, "optB88-vdW": 1.17, "RPBE": 1.27, "range": "0.44 eV, 34% of their mean size (0.44 eV without RPBE)"}, "reaction_energy_eV": {"rev-vdW-DF2": -0.48, "r²SCAN+rVV10": -0.09, "optB88-vdW": -0.41, "RPBE": -0.35, "range": "0.39 eV, 117% of their mean size (0.39 eV without RPBE)", "signs": "agree"}, "rates": {"about": "By transition-state theory, at kT/h over the highest in free energy of the top and the two sides, with no tunnelling, diffusion or count of equivalent paths. Where two fragments meet, a constant is per site, and is to be multiplied by both coverages. The adsorbate's atoms vibrate harmonically on a rigid slab, with imaginary modes and those under 50 cm⁻¹ raised to that, which understates the entropy of what is loosely bound.", "°C": [200, 300, 400], "forward": {"rev-vdW-DF2_zero_point_change_to_the_top_eV": -0.18, "rev-vdW-DF2_prefactor_over_the_top_at_300_°C_per_s": "5.2e+12", "log10_rate_constant_per_s": {"rev-vdW-DF2": [2.7, 4.5, 5.8], "r²SCAN+rVV10": [-2.0, 0.6, 2.5], "optB88-vdW": [2.1, 4.0, 5.3], "RPBE": [1.1, 3.2, 4.6], "range": [4.7, 3.9, 3.3], "range_without_RPBE": [4.7, 3.9, 3.3]}}, "backward": {"rev-vdW-DF2_zero_point_change_to_the_top_eV": 0.03, "rev-vdW-DF2_prefactor_over_the_top_at_300_°C_per_s": "8.2e+12", "log10_rate_constant_per_s": {"rev-vdW-DF2": [-4.4, -1.4, 0.7], "r²SCAN+rVV10": [-4.9, -1.8, 0.4], "optB88-vdW": [-4.3, -1.3, 0.9], "RPBE": [-4.6, -1.5, 0.6], "range": [0.6, 0.5, 0.5], "range_without_RPBE": [0.6, 0.5, 0.5]}}}, "in_rev-vdW-DF2": {"apart": {"Mo(N(CH3)2)4(NH2)*": "Mo to 4 Mo; N to 1 Mo (×4)", "Mo(N(CH3)2)4(NH)*": "Mo to 4 Mo; N to 1 Mo (×4); H to 1 Mo", "H*": "H to 4 Mo"}, "along_the_path": {"before": {"eV_against_the_top_on_the_structures_mesh": -1.04, "parting_N38–H39_Å": 1.02, "bonded": "Mo to 4 Mo; N to 1 Mo (×4)"}, "top": {"eV_against_the_top_on_the_structures_mesh": 0.0, "parting_N38–H39_Å": 1.39, "bonded": "Mo to 4 Mo; N to 1 Mo (×4); H to 1 Mo"}, "after": {"eV_against_the_top_on_the_structures_mesh": -1.37, "parting_N38–H39_Å": 3.06, "bonded": "Mo to 4 Mo; N to 1 Mo (×4); H to 1 Mo; H to 5 Mo"}}, "at_the_top": {"bonds_to_the_slab_Å": {"Mo1–Mo(s)": [2.85, 2.99, 3.01, 3.05], "N6–Mo(s)": [2.17], "N15–Mo(s)": [2.17], "N24–Mo(s)": [2.2], "N38–Mo(s)": [2.08], "H39–Mo(s)": [1.86]}, "own_bonds_Å": {"Mo1–N6": 2.46, "C2–N6": 1.46, "N6–C7": 1.47, "Mo1–N15": 2.42, "C11–N15": 1.46, "N15–C16": 1.48, "Mo1–N24": 2.23, "C20–N24": 1.47, "N24–C25": 1.47, "Mo1–N33": 2.04, "C29–N33": 1.45, "N33–C34": 1.45, "Mo1–N38": 1.96}, "bader_charge_e": -1.2, "bader_charges_e": {"Mo1": 1.49, "C2": 0.32, "N6": -1.07, "C7": 0.28, "C11": 0.33, "N15": -1.05, "C16": 0.28, "C20": 0.3, "N24": -1.06, "C25": 0.3, "C29": 0.34, "N33": -1.03, "C34": 0.35, "N38": -1.08}, "work_function_eV": {"clean": 4.16, "with_it": 3.39}, "d_band_centre_of_the_bonded_atoms_when_clean_eV": -0.31, "largest_move_of_a_slab_atom_Å": 0.22, "wavenumbers_cm-1": "1281i 62 71 89 100 112 118 135 140 141 158 173 179 188 212 221 230 241 251 256 265 270 279 291 297 301 316 323 328 355 385 395 399 437 451 482 484 489 519 526 530 549 569 632 720 886 889 904 939 983 988 989 1025 1027 1043 1053 1055 1060 1066 1071 1087 1095 1099 1101 1109 1136 1154 1165 1171 1209 1323 1347 1354 1359 1365 1375 1382 1393 1399 1401 1408 1412 1419 1426 1428 1431 1434 1441 1446 1448 1451 1458 1473 1486 1493 2535 2657 2757 2815 2820 2822 2829 2830 2837 2851 2859 2872 2874 2895 2897 2912 2918 2925 3051 3076 3084 3086 3188 3190 3350", "structure_Å": "Mo1 0.00 0.00 1.91; C2 1.01 -2.93 2.64; H3 0.76 -3.30 3.66; H4 1.74 -2.14 2.75; H5 1.48 -3.79 2.10; N6 -0.19 -2.45 1.95; C7 -1.17 -3.51 2.25; H8 -1.46 -3.54 3.32; H9 -0.73 -4.50 2.01; H10 -2.14 -3.41 1.71; C11 2.92 1.47 2.38; H12 2.25 2.31 2.20; H13 3.93 1.70 1.91; H14 3.15 1.42 3.46; N15 2.41 0.20 1.89; C16 3.40 -0.77 2.39; H17 3.29 -1.78 1.95; H18 4.43 -0.41 2.16; H19 3.33 -0.89 3.49; C20 -3.03 -0.90 2.59; H21 -4.10 -0.76 2.32; H22 -2.97 -0.86 3.69; H23 -2.72 -1.88 2.25; N24 -2.23 0.18 1.98; C25 -2.76 1.39 2.62; H26 -2.33 2.31 2.20; H27 -2.57 1.36 3.71; H28 -3.86 1.44 2.47; C29 0.70 0.96 4.76; H30 1.05 1.80 4.16; H31 -0.02 1.35 5.51; H32 1.56 0.56 5.34; N33 0.09 -0.07 3.95; C34 -0.49 -1.07 4.82; H35 -0.99 -1.86 4.25; H36 0.29 -1.54 5.46; H37 -1.23 -0.62 5.51; N38 -0.06 1.96 1.92; H39 0.56 3.06 1.36; H40 -0.45 2.52 2.69; Mo(s) -2.18 0.10 -0.22; Mo(s) 2.06 0.09 -0.25; Mo(s) -0.12 2.20 -0.14; Mo(s) -0.06 -1.97 -0.15"}}, "notes": ["Whatever has over nine atoms other than H is in a wider cell than the rest. Each energy is taken against its own cell's clean slab."], "doubts": ["Some of these results are doubtful; see the notes after them."], "notes_on_the_results": {"doubts": ["Mo(N(CH3)2)4(NH2)* has a moment in r²SCAN+rVV10 that differs from rev-vdW-DF2's by over 2 μB, so that energy may include the slab's own magnetism."]}, "run_times": ["a search for a fragment's poses with the learned potential PET-MAD (202 atoms): 3,768 s on 16 vCPUs (AMD EPYC).", "a search for a step's saddles with the learned potential PET-MAD (202 atoms): 5,892 s on 16 vCPUs (Intel Xeon).", "rev-vdW-DF2 search for a saddle and its ends in our DFT code, with the learned potential PET-MAD choosing the steps (202 atoms): 4,433 s on 16 vCPUs (AMD EPYC).", "rev-vdW-DF2 relaxation of a slab in our DFT code (162 atoms): 446 s on 16 vCPUs (Intel Xeon).", "rev-vdW-DF2 single point on a slab in our DFT code, with a search for lower electronic states, 3 runs (162 to 202 atoms): 199 to 1,377 s each on 16 vCPUs (AMD EPYC, Intel Xeon).", "r²SCAN+rVV10 single point on a slab in our DFT code, with a search for lower electronic states, 2 runs (162 to 202 atoms): 438 to 519 s each on 16 vCPUs (AMD EPYC, Intel Xeon).", "optB88-vdW single point on a slab in our DFT code, with a search for lower electronic states, 2 runs (162 to 202 atoms): 121 to 179 s each on 16 vCPUs (AMD EPYC).", "RPBE single point on a slab in our DFT code, with a search for lower electronic states, 2 runs (162 to 202 atoms): 101 to 291 s each on 16 vCPUs (Intel Xeon).", "searches for saddles and their ends with a learned potential, and not DFT (202 atoms): 34 s on one shared H100.", "rev-vdW-DF2 force constants of an adsorbate by finite differences in our DFT code, 7 runs (202 atoms): 2,072 to 7,336 s each on 16 vCPUs (AMD EPYC, Intel Xeon)."]}